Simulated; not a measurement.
{"formula": "Pr3TiSb5", "space_group": "P6_3/mcm", "property": "electron–phonon coupling and superconductivity", "method": {"name": "Harmonic phonons and their coupling to the electrons by linear response in r²SCAN, without spin–orbit coupling, and then the isotropic Eliashberg equations, with an assumed μ* of 0.13, the conventional value (arXiv:cond-mat/9604124), which we take at the phonons' root mean square energy", "program": "our DFT code", "known_error": "In our tests on 39 superconductors it gave 0.3 to 5.5 times the measured transition temperature, and typically 1.3 times, on 20 its λ was typically 1.5 times the value inferred from experiment, and a few metals that hardly superconduct, or don't, got transitions of up to 12 K, but no crystal in those tests has 4f moments."}, "notes": ["The mesh of phonons stands for a supercell 13 Å wide. The electrons' smearing of 0.4 eV, with which the phonons were calculated, can hide a weak charge-density wave. For the sums over the Fermi surface, the phonons and their coupling were interpolated onto a much denser mesh.", "The 4f moments of Pr, which would break the pairs and could remove any transition, are left out.", "Our own script gets the gap at 0 K, which is Δ and not 2Δ, from the isotropic transition by Mitrović's fit, the coherence length from that gap, and the penetration depth from λ and the plasma energy, as means over directions for a crystal without defects.", "The remaining notes are on the crystal's structure and ground state.", "Pr is calculated as trivalent, with its 4f electrons held in the core, so their moment and levels are left out. Its PAW file is pslibrary's, regenerated with an added f projector that was set by agreement with VASP.", "The ground state's values with spin–orbit coupling are our DFT code's without it, plus the changes that VASP finds in r²SCAN, since our DFT code can't add it with our PAW files that hold 4f electrons in the core."], "caution": "Some of these results are doubtful; see the notes after them.", "values": {"electron_phonon_coupling_lambda": 0.43, "lambda_by_the_element_that_moves": {"Pr": 0.14, "Ti": 0.08, "Sb": 0.22}, "three_lowest_branches_share_of_lambda_percent": 11, "most_strongly_coupled_share_of_the_zone_that_gives_half_of_lambda_percent": 41, "superconducting_temperature_without_4f_moments_K": 0.34, "superconducting_temperature_at_other_mu_star_without_4f_moments_K": {"0.10": 0.73, "0.16": 0.13}, "superconducting_temperature_anisotropic_without_4f_moments_K": 0.42, "superconducting_temperature_by_mcmillans_formula_without_4f_moments_K": 0.4, "superconducting_temperature_by_allen_and_dynes_formula_without_4f_moments_K": 0.41, "superconducting_gap_without_4f_moments_meV": 0.052, "london_penetration_depth_without_4f_moments_nm": 73, "coherence_length_without_4f_moments_nm": 1500, "sommerfeld_coefficient_with_phonon_enhancement_mJ_per_K2_per_mol_of_formula_units": 11, "states_of_both_spins_at_fermi_level_per_eV_per_atom": 0.38, "plasma_energy_eV": 3.3, "root_mean_square_fermi_speed_1e6_m_per_s": 0.54, "coupling_weighted_logarithmic_mean_phonon_energy_meV": 12, "coupling_weighted_root_mean_square_phonon_energy_meV": 14, "lambda_times_mean_square_phonon_energy_meV2": 90, "phonon_energy_below_which_half_of_lambda_lies_meV": 13, "highest_phonon_energy_meV": 27}, "structure": {"cell": {"a": 9.49, "c": 6.231}, "sites": [["Pr", "6g", 0.3817, 0, 0.25], ["Ti", "2b", 0, 0, 0], ["Sb", "4d", "1/3", "2/3", 0], ["Sb", "6g", 0.7488, 0, 0.25]], "relaxed_in": "r²SCAN+rVV10", "starting_structure": "a measured one from the Crystallography Open Database"}, "ground_state": {"method": "r²SCAN+rVV10", "program": "our DFT code", "energy_above_hull_meV_per_atom": 25, "magnetic_order_without_4f_moments": "none"}, "notes_on_the_results": {"notes": ["The values aren't for the structure given, but for the one to which it relaxes again in r²SCAN without dispersion forces, where its volume is 1.6% larger.", "The density of states is averaged over much less than 0.1 eV, and a mean over that range differs from it.", "The anisotropic transition temperature is from equations that let the gap vary over the Fermi surface, and follow the density of states away from the Fermi level. At a quarter of that temperature, the middle 90% of the states at the Fermi level have gaps of 0.045 to 0.085 meV, a spread of 68% of their mean. With a transition under 1 K, that spread is unsure, and isn't among the values.", "With an eighth of the points on the mesh for the Fermi surface, λ comes out 1% higher, and the transition within 0.1 K. The full mesh's density of states is within 3% of the converged one. The phonons' own mesh wasn't refined."]}, "run_times": {"this_property": ["Our DFT code, r²SCAN single point, 2 runs (18 atoms): 24 s (36 k-points) and 47 s (216 k-points) on 4 vCPUs (Intel Xeon).", "Our DFT code, r²SCAN relaxation, 2 runs (18 atoms, 5 steps): 13 s (96 k-points) and 31 s (216 k-points) on 16 vCPUs (AMD EPYC).", "Our DFT code, r²SCAN DFPT electron–phonon coupling with its ground state, Boltzmann resistivity and Eliashberg equations (18 atoms, 6×6×6 k-mesh, 2×2×2 q-mesh, 14×14×14 fine k- and q-mesh): 51 min on 60 vCPUs (Intel Xeon).", "Together these used 51 vCPU-hours."]}}